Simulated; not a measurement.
{"formula": "AgCuZrS3", "space_group": "Pnma", "property": "band gap", "method": {"name": "HSE06, without phonons or spin–orbit coupling, but for the values that name the coupling", "program": "dft", "known_error": "In our tests on nine compounds of Cu with an early transition metal, HSE06 was usually too wide, by 0.3 eV on average, and in two such oxides of Ag it was within 0.25."}, "notes": ["HSE06's band edges were sought on its k-mesh, at points where the ground state's bands lie at or near their edges, and where its own levels pointed to a narrower gap. So a place that symmetry doesn't fix is usually taken from those bands, and is only rough.", "Coordinates of k are in the reciprocal axes of the conventional cell."], "caution": "The crystal's structure or ground state is in some doubt; see the notes after the results.", "structure": {"cell": {"a": 9.858, "b": 3.727, "c": 13.179}, "sites": [["Ag", "4c", 0.1851, 0.25, 0.0395], ["Cu", "4c", 0.3538, 0.25, 0.7005], ["Zr", "4c", 0.381, 0.25, 0.2461], ["S", "4c", 0.1496, 0.25, 0.6113], ["S", "4c", 0.1407, 0.25, 0.3084], ["S", "4c", 0.5622, 0.25, 0.6232]], "relaxed_in": "r²SCAN", "starting_structure": "a calculated one from the Open Quantum Materials Database"}, "values": {"band_gap_eV": 1.36, "gap_type": "direct", "valence_top_at": "near k = (0, 0, 0.11)", "conduction_bottom_at": "near k = (0, 0, 0.11)", "least_direct_gap_eV": 1.36, "band_gap_with_spin_orbit_eV": 1.36}, "ground_state": {"method": "r²SCAN", "program": "dft", "energy_above_hull_meV_per_atom": 5, "band_gap_eV": 0.74, "magnetic_order": "none"}, "notes_on_the_results": {"notes": ["The conduction bands are as low at the zone-boundary point k = (0.5, 0, 0), to within 0.01 eV.", "Spin–orbit coupling doesn't change the gap in r²SCAN on this structure, and so is taken not to change HSE06's.", "The remaining notes are on the crystal's structure and ground state.", "The crystal's relaxation moved far from the starting structure."]}, "run_times": {"this_property": ["HSE06 single point with band energies (24 atoms, 32 k-points, bands at 4 k-points): 43 s on 32 vCPUs (AMD EPYC).", "r²SCAN+SOC single point with band energies (24 atoms, 32 k-points, with a search for the band edges over many further k-points): 32 s on 16 vCPUs (Intel Xeon).", "Together these used 31 vCPU-minutes.", "Of these, the runs added for a study of the band edges with spin–orbit coupling (methods run: r²SCAN+SOC) used 8.5 vCPU-minutes.", "A calculation may also rest on runs that weren't added for it."]}}